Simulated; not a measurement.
{"formula": "TlSnIF2", "space_group": "P2_1/m", "property": "effective masses", "method": {"name": "r²SCAN+rVV10 without spin–orbit coupling or phonons, as the bare bands' conductivity masses, averaged over each edge's carriers at 300 K", "program": "The DFT code and BoltzTraP2 26.3.1", "known_error": "Without spin–orbit coupling, masses in compounds of Tl, Pb, Bi, Po or At can be far off, and in our tests on two lead chalcogenides were about four times the measured ones or more."}, "notes": ["A carrier's mass is the harmonic mean over directions.", "The distance to the next band is the least at one k-point, among the states within 0.1 eV of the edge.", "Spin–orbit coupling on its heavy atoms can change the masses markedly.", "Coordinates of k are in the reciprocal axes of the conventional cell.", "The remaining notes are on the crystal's structure and ground state.", "Without spin–orbit coupling, the gap in r²SCAN+rVV10 of a halide of Tl or Pb is typically about 10% too narrow.", "With spin–orbit coupling a gap in r²SCAN+rVV10 is usually too narrow, so it needn't be nearer the real one than the gap without."], "caution": "The crystal's structure or ground state is in some doubt; see the notes after the results.", "values": {"electron_mass_mₑ": 0.59, "electron_masses_by_direction_mₑ": {"along [101]": 0.4, "along b": 0.52, "at 18° from [10−1]": 1.6}, "electron_density_of_states_mass_mₑ": 1.3, "effective_density_of_conduction_states_at_300_K_per_cm3": 3.7e+19, "conduction_bottom_at": "near k = (0.5, 0.45, 0)", "distance_to_the_next_conduction_band_eV": 0.0, "hole_mass_mₑ": 1.1, "hole_masses_by_direction_mₑ": {"at 19° from [101]": 0.67, "along b": 1.5, "along [10−1]": 2.1}, "hole_density_of_states_mass_mₑ": 1.5, "effective_density_of_valence_states_at_300_K_per_cm3": 4.5e+19, "valence_top_at": "zone-boundary point k = (0.5, 0, −0.5)", "distance_to_the_next_valence_band_eV": 0.33}, "structure": {"cell": {"a": 6.642, "b": 4.383, "c": 9.256, "beta": 101.99}, "sites": [["Tl", "2e", 0.1656, 0.25, 0.4202], ["Sn", "2e", 0.1916, 0.25, 0.9281], ["I", "2e", 0.5924, 0.25, 0.2989], ["F", "2e", 0.9415, 0.25, 0.0551], ["F", "2e", 0.9555, 0.25, 0.7485]], "relaxed_in": "r²SCAN+rVV10", "starting_structure": "a calculated one from the Alexandria database"}, "ground_state": {"method": "r²SCAN+rVV10", "program": "dft", "energy_above_hull_meV_per_atom": 38, "magnetic_order": "none"}, "notes_on_the_results": {"notes": ["The remaining notes are on the crystal's structure and ground state.", "The crystal's relaxation moved far from the starting structure."]}, "run_times": {"this_property": ["r²SCAN+rVV10 single point with band energies, 5 runs (10 atoms, 36 k-points): from 6 s (bands at 66 k-points) to 21 s (bands at 287 k-points) on 16 vCPUs (Intel Xeon), summing to 73 s.", "r²SCAN+rVV10 single point with band energies, 2 runs (10 atoms, 36 k-points): 12 s (bands at 1 k-point) and 26 s (bands at 39 k-points) on 4 vCPUs (Intel Xeon).", "BoltzTraP2, band interpolation and Boltzmann transport (10 atoms, 4 bands, 602 irreducible k-points): 27 s on 4 vCPUs (AMD EPYC).", "Together these used 24 vCPU-minutes."]}}